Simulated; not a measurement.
{"material": "amorphous SiO₂/largely crystalline HfO₂ with an oxide layer of 75% V and 25% Y", "family": "dipole layers between amorphous silica and largely crystalline hafnia", "design": {"dopant": "V", "codopant": "Y", "share": 25}, "added_cations_1e14_per_cm2": {"V": 5.44, "Y": 1.81}, "method": "Learned potentials made this structure. NEP89 quenched the two films, and PET-MAD relaxed them, and then, with every mass set to 25 u, melted the middle of the stack at 5000 K, held it at 3200 K for 4.5 ps, cooled it to 1400 K in 9 ps and then to 100 K, and relaxed it. r²SCAN at 500 eV (PAW, Γ point, dipole correction) then relaxed it for up to 12 steps, towards 0.12 eV/Å. Atoms tagged 0 stayed where the potentials put them, and those tagged 2 moved as one body. The undoped stacks' and crystalline oxides' values were calculated beforehand in the DFT code, with the same PAW files. A threshold shift is the vacuum step of a blank, which is the same stack with a layer of HfO₂, less this stack's.", "check_against_measurements": "This method missed its check: for six elements, differences between mean shifts were 0.32 V off, where 0.25 was allowed and predicting no change gives 0.44. That supports a large change's direction, and not its size. The other quantities are unchecked. No measured shift was compared for V. Measured with Y alone, in other stacks: −0.14 V for 0.1 nm of its oxide, and −0.22 V for 0.7 nm (Zheng et al., IEEE Transactions on Electron Devices, 2022).", "limits": "There is no silicon channel, gate metal or fixed charge, and the layer was put at the interface by hand. The potentials have no explicit long-range electrostatics. PET-MAD's energies favour large dipoles more than r²SCAN's do, so it probably exaggerates differences between layers. The slab's free faces can set its gap. The melt's height is fixed by an assumed volume for each oxide, which the added thickness mostly repeats.", "note": "This is one small glass. Its step scatters from glass to glass by 0.6 to 1.2 V, depending on the layer, so only the mean of many is a prediction. A state's shares are as the DFT code divides it among the atoms, and another division would give other shares.", "zero_of_the_shifts": "The blank only adds HfO₂ to HfO₂, which should shift nothing, yet its vacuum step lies 0.26 ± 0.05 V from that of the stack with no layer, for an unknown cause. So the zero of these shifts is unsure by about that much, and those from the blank were mostly more negative than the measured ones.", "threshold_shift_of_all_cells_V": {"mean": -0.318, "standard_error": 0.074, "cells": 126, "mean_from_the_stack_with_no_layer": -0.05}, "r2SCAN": {"vacuum_step_hafnia_less_silica_eV": -1.185, "slab_gap_eV": 1.902, "highest_filled_state_shares": {"O": 0.95, "Si": 0.0, "Hf": 0.05, "V": 0.0, "Y": 0.0}, "lowest_empty_state_shares": {"O": 0.26, "Si": 0.0, "Hf": 0.03, "V": 0.71, "Y": 0.0}, "threshold_shift_V": -0.34, "largest_force_left_eV_per_angstrom": 0.534, "dopants": {"V": {"effective_coordination_number": 3.82, "oxygen_bond_angstrom": 1.724, "share_of_its_oxygens_on_Si": 0.12, "share_of_its_oxygens_on_Hf": 0.75}, "Y": {"effective_coordination_number": 5.27, "oxygen_bond_angstrom": 2.222, "share_of_its_oxygens_on_Si": 0.5, "share_of_its_oxygens_on_Hf": 0.42}}, "Si_O_Si_bridges": 44, "oxygens_on_one_Si": 8, "O_O_bonds": 0}, "structure_from_the_learned_potentials": {"cell_angstrom": [10.5, 10.5, 30.0], "elements": "O Si Si O O O Si O O O O Si O Si Si O Si Si O O O Si Si O O O O O O O O O Si O O O Si Si O O O Si O O O O Si O Si O Si O O O O Si O O Si Si O O Si Si O O Si O Si O O O Hf O O Hf O O Hf O O O Hf Hf Hf O O Hf O O Hf O O Hf O O O Hf O O O O O O Hf Hf O O O O O O O O O O O Hf Hf O O O O O O Hf Hf O O Hf O O Hf Hf Hf O O O O Hf O Hf Hf Hf O O O V O O O O V V V O O O V Y Y O O O O O O V O O", "tags": "11011110011110101111101110110111100101000000001100000110011111001001000012212211222112212211122211111112211121121222122111212212221122222111122111111111111111111111111111", "positions_angstrom": [[1.368, 2.514, 9.922], [1.948, 8.304, 9.545], [0.545, 3.571, 8.999], [0.221, 2.347, 12.506], [10.433, 4.532, 10.15], [8.114, 2.733, 12.377], [5.704, 4.89, 14.497], [4.433, 6.752, 5.412], [5.133, 9.379, 5.908], [8.606, 9.318, 10.668], [4.848, 5.494, 9.629], [9.72, 5.74, 10.905], [8.963, 1.422, 14.525], [8.955, 9.348, 7.049], [5.439, 0.587, 12.32], [5.259, 4.156, 5.468], [0.667, 8.093, 12.125], [7.152, 8.956, 11.324], [1.012, 7.946, 16.218], [7.495, 0.91, 9.519], [8.609, 5.174, 11.961], [8.358, 6.497, 8.302], [2.862, 9.757, 11.731], [6.337, 4.582, 12.975], [1.46, 5.055, 15.851], [4.256, 7.725, 7.849], [8.969, 6.606, 9.78], [0.666, 8.535, 10.538], [6.817, 6.023, 8.226], [5.474, 1.675, 13.48], [0.192, 6.549, 11.906], [6.783, 10.173, 12.365], [6.001, 0.255, 9.582], [9.848, 2.943, 8.025], [9.446, 10.3, 8.263], [4.169, 10.095, 12.566], [4.066, 5.213, 5.846], [0.776, 1.6, 11.165], [5.896, 3.523, 7.878], [5.955, 1.586, 5.953], [10.474, 4.151, 5.735], [6.244, 3.152, 6.332], [1.408, 8.662, 8.086], [2.59, 8.597, 5.845], [10.284, 9.016, 6.123], [8.441, 7.936, 7.622], [7.378, 4.077, 11.833], [9.965, 0.975, 10.518], [6.064, 0.06, 6.566], [7.864, 3.404, 6.146], [1.165, 8.214, 6.552], [2.559, 4.74, 5.398], [1.379, 4.453, 7.902], [6.106, 9.197, 10.071], [1.882, 0.556, 11.674], [1.242, 4.994, 6.35], [0.971, 6.608, 6.381], [2.536, 6.765, 9.478], [9.378, 2.508, 13.402], [8.888, 0.11, 9.742], [5.226, 1.103, 10.747], [6.908, 4.106, 10.273], [9.262, 3.897, 6.81], [3.867, 6.323, 8.639], [3.086, 9.286, 10.173], [5.434, 0.229, 8.066], [4.122, 8.143, 6.251], [2.202, 8.474, 12.528], [6.134, 4.733, 8.94], [9.126, 5.378, 7.452], [7.634, 10.082, 6.409], [3.843, 5.244, 7.445], [2.094, 0.296, 20.232], [5.561, 7.642, 22.785], [5.56, 10.365, 22.591], [10.405, 2.787, 18.833], [9.06, 7.642, 22.783], [7.312, 5.156, 24.546], [2.053, 1.342, 16.796], [2.001, 6.672, 19.303], [9.063, 10.365, 22.592], [0.31, 2.715, 24.596], [9.06, 3.863, 24.173], [7.775, 7.347, 19.19], [7.034, 1.901, 19.271], [3.81, 5.156, 24.546], [9.058, 2.391, 22.783], [7.878, 4.334, 17.315], [3.81, 7.964, 24.598], [7.31, 2.714, 24.602], [9.232, 10.259, 20.47], [0.233, 1.226, 20.895], [5.447, 7.779, 19.514], [9.062, 9.112, 24.175], [0.311, 7.964, 24.598], [0.311, 10.407, 24.549], [9.569, 9.568, 16.162], [8.84, 0.904, 16.443], [1.235, 4.075, 19.928], [7.346, 0.945, 20.963], [8.537, 5.662, 15.951], [7.387, 2.305, 17.19], [9.677, 7.461, 18.629], [0.309, 5.157, 24.546], [2.061, 3.862, 24.173], [5.717, 5.15, 20.376], [0.532, 9.34, 19.936], [7.595, 9.023, 20.323], [7.31, 10.405, 24.549], [6.928, 0.12, 16.159], [6.997, 5.518, 18.594], [9.062, 5.116, 22.589], [3.902, 0.884, 20.982], [2.061, 10.365, 22.592], [5.561, 5.116, 22.59], [5.561, 2.391, 22.786], [10.241, 6.349, 14.405], [5.561, 3.863, 24.173], [7.31, 6.527, 23.073], [5.641, 0.212, 18.824], [0.055, 1.829, 16.985], [9.924, 4.24, 17.429], [2.061, 2.39, 22.784], [8.937, 0.755, 18.736], [3.811, 2.715, 24.599], [3.81, 1.276, 23.074], [4.164, 9.648, 17.688], [7.311, 7.964, 24.6], [2.06, 5.116, 22.59], [2.061, 9.112, 24.174], [7.246, 6.316, 20.955], [3.546, 9.215, 19.844], [0.31, 6.526, 23.072], [5.561, 9.112, 24.175], [0.309, 1.276, 23.073], [2.06, 7.642, 22.782], [3.81, 10.406, 24.55], [4.464, 5.486, 18.623], [4.988, 8.848, 16.017], [0.997, 8.132, 18.302], [4.151, 4.364, 14.575], [7.31, 1.276, 23.075], [3.81, 6.527, 23.072], [5.417, 9.791, 20.575], [3.744, 6.069, 20.92], [3.339, 7.72, 17.645], [7.186, 7.52, 11.949], [2.72, 3.91, 15.548], [6.033, 6.405, 14.743], [2.11, 9.991, 17.883], [7.247, 8.164, 17.417], [3.999, 0.788, 16.568], [10.161, 5.104, 15.432], [1.731, 5.465, 20.678], [6.69, 8.882, 15.982], [2.032, 2.517, 14.954], [1.798, 1.761, 18.851], [3.182, 3.262, 17.014], [3.898, 6.962, 19.074], [5.645, 1.862, 15.544], [7.944, 6.71, 13.735], [7.576, 8.6, 14.621], [6.45, 3.959, 15.629], [1.385, 10.412, 15.261], [9.712, 3.802, 14.38], [10.354, 8.755, 13.389], [0.327, 6.24, 20.999], [0.372, 9.101, 15.15], [5.82, 3.276, 19.95], [8.517, 3.291, 19.321]]}, "structure_after_r2SCAN": {"cell_angstrom": [10.5, 10.5, 30.0], "elements": "O Si Si O O O Si O O O O Si O Si Si O Si Si O O O Si Si O O O O O O O O O Si O O O Si Si O O O Si O O O O Si O Si O Si O O O O Si O O Si Si O O Si Si O O Si O Si O O O Hf O O Hf O O Hf O O O Hf Hf Hf O O Hf O O Hf O O Hf O O O Hf O O O O O O Hf Hf O O O O O O O O O O O Hf Hf O O O O O O Hf Hf O O Hf O O Hf Hf Hf O O O O Hf O Hf Hf Hf O O O V O O O O V V V O O O V Y Y O O O O O O V O O", "tags": "11011110011110101111101110110111100101000000001100000110011111001001000012212211222112212211122211111112211121121222122111212212221122222111122111111111111111111111111111", "positions_angstrom": [[1.381, 2.51, 9.901], [1.956, 8.298, 9.529], [0.545, 3.571, 8.999], [0.156, 2.406, 12.43], [10.409, 4.495, 10.147], [8.01, 2.754, 12.37], [5.523, 5.095, 14.401], [4.433, 6.752, 5.412], [5.133, 9.379, 5.908], [8.576, 9.336, 10.674], [4.847, 5.494, 9.628], [9.726, 5.717, 10.885], [8.96, 1.202, 14.301], [8.955, 9.348, 7.049], [5.371, 0.642, 12.232], [5.259, 4.156, 5.468], [0.637, 8.065, 12.038], [7.108, 8.987, 11.307], [1.099, 7.968, 15.752], [7.485, 0.926, 9.516], [8.607, 5.179, 11.945], [8.358, 6.497, 8.302], [2.812, 9.779, 11.73], [6.322, 4.76, 12.95], [1.311, 5.125, 15.804], [4.256, 7.725, 7.849], [8.976, 6.605, 9.78], [0.644, 8.527, 10.48], [6.817, 6.023, 8.226], [5.38, 1.833, 13.281], [0.26, 6.501, 11.84], [6.709, 10.218, 12.33], [5.993, 0.272, 9.559], [9.848, 2.943, 8.025], [9.446, 10.3, 8.263], [4.122, 10.142, 12.544], [4.066, 5.213, 5.846], [0.751, 1.622, 11.135], [5.896, 3.523, 7.878], [5.955, 1.586, 5.953], [10.474, 4.151, 5.735], [6.244, 3.152, 6.332], [1.408, 8.662, 8.086], [2.59, 8.597, 5.845], [10.284, 9.016, 6.123], [8.441, 7.936, 7.622], [7.336, 4.123, 11.832], [9.941, 0.991, 10.497], [6.064, 0.06, 6.566], [7.864, 3.404, 6.146], [1.165, 8.214, 6.552], [2.559, 4.74, 5.398], [1.379, 4.453, 7.902], [6.086, 9.22, 10.044], [1.827, 0.565, 11.672], [1.242, 4.994, 6.35], [0.971, 6.608, 6.381], [2.539, 6.762, 9.483], [9.308, 2.433, 13.324], [8.871, 0.115, 9.731], [5.163, 1.125, 10.666], [6.894, 4.115, 10.274], [9.262, 3.897, 6.81], [3.867, 6.323, 8.639], [3.066, 9.285, 10.19], [5.434, 0.229, 8.066], [4.122, 8.143, 6.251], [2.124, 8.51, 12.535], [6.134, 4.733, 8.94], [9.126, 5.378, 7.452], [7.634, 10.082, 6.409], [3.843, 5.244, 7.445], [1.804, 0.206, 19.74], [5.214, 7.567, 22.333], [5.213, 10.29, 22.14], [10.239, 2.792, 18.614], [8.713, 7.566, 22.332], [6.965, 5.08, 24.094], [1.785, 1.413, 16.456], [1.66, 6.776, 18.732], [8.716, 10.29, 22.14], [-0.037, 2.64, 24.144], [8.713, 3.787, 23.721], [7.307, 7.298, 18.804], [6.676, 1.768, 18.85], [3.462, 5.081, 24.095], [8.712, 2.316, 22.332], [7.684, 4.234, 17.073], [3.463, 7.889, 24.147], [6.963, 2.639, 24.15], [8.844, 10.134, 20.047], [-0.138, 1.203, 20.353], [5.128, 7.601, 19.241], [8.715, 9.036, 23.723], [-0.036, 7.889, 24.146], [-0.036, 10.331, 24.097], [9.68, 9.451, 16.259], [8.551, 0.684, 16.206], [1.08, 4.129, 19.495], [7.031, 0.884, 20.546], [8.358, 5.636, 15.771], [7.163, 2.228, 16.797], [9.204, 7.466, 18.22], [-0.038, 5.081, 24.095], [1.714, 3.786, 23.721], [5.337, 5.097, 19.935], [0.183, 9.295, 19.503], [7.189, 8.915, 20.023], [6.963, 10.329, 24.097], [6.623, 0.05, 15.772], [6.667, 5.44, 18.204], [8.715, 5.04, 22.137], [3.568, 0.757, 20.533], [1.714, 10.289, 22.14], [5.214, 5.041, 22.138], [5.214, 2.316, 22.334], [10.117, 6.269, 14.281], [5.214, 3.787, 23.722], [6.963, 6.452, 22.621], [5.32, 0.109, 18.413], [-0.274, 1.74, 16.833], [9.766, 4.285, 17.241], [1.714, 2.315, 22.332], [8.348, 0.385, 18.294], [3.464, 2.64, 24.147], [3.463, 1.2, 22.623], [3.906, 9.634, 17.187], [6.964, 7.888, 24.148], [1.713, 5.04, 22.138], [1.714, 9.036, 23.722], [6.914, 6.198, 20.532], [3.245, 9.077, 19.357], [-0.037, 6.451, 22.62], [5.214, 9.037, 23.723], [-0.038, 1.201, 22.622], [1.713, 7.567, 22.33], [3.463, 10.33, 24.098], [4.074, 5.422, 18.226], [4.646, 9.001, 15.377], [0.446, 8.21, 17.81], [3.948, 4.643, 14.34], [6.963, 1.201, 22.623], [3.463, 6.452, 22.62], [5.076, 9.637, 20.159], [3.345, 6.04, 20.5], [3.375, 7.645, 17.061], [7.083, 7.535, 11.89], [2.568, 4.043, 15.333], [5.917, 6.609, 14.681], [1.848, 10.002, 17.522], [6.599, 8.208, 17.099], [3.7, 0.828, 16.19], [10.008, 5.047, 15.35], [1.477, 5.567, 20.2], [6.328, 8.776, 15.53], [1.787, 2.692, 14.715], [1.646, 1.798, 18.498], [3.118, 3.293, 16.707], [3.556, 6.957, 18.563], [5.405, 1.929, 15.342], [7.902, 6.717, 13.645], [7.681, 8.629, 14.514], [6.16, 4.072, 15.508], [1.216, 10.505, 14.903], [9.554, 3.671, 14.39], [10.2, 8.714, 13.214], [0.035, 6.278, 20.534], [0.281, 9.139, 14.892], [5.524, 3.23, 19.461], [8.272, 3.086, 18.915]]}, "run_times": ["melt and quench of 2 cells with the learned potential PET-MAD, 64 runs (170 atoms): 2,615 to 6,395 s each on 4 vCPUs (AMD EPYC, Intel Xeon).", "r²SCAN relaxation, 128 runs (170 atoms): 99 to 728 s each on 16 vCPUs (AMD EPYC, Intel Xeon).", "HSE06 single point, 4 runs (170 atoms): 606 to 1,028 s each on 16 vCPUs (AMD EPYC, Intel Xeon)."]}